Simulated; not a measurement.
{"formula": "Sc2Pd2GaAl3", "space_group": "Cm", "property": "relaxed structure and formation energy", "method": {"name": "r²SCAN", "program": "dft", "known_error": "On alloys and other crystals with few anions or none in our tests, it missed measured formation enthalpies by 0.05 eV per atom and volumes by 1.5% on average. Its competing phases and elements may have used any of our builds. Put on one zero, their energies agreed within 0.13 meV per atom in nine of ten, but about one magnetic run in fifty ended in another state."}, "notes": ["A learned potential took the relaxation's first steps, and DFT finished it. No distortion of lower symmetry was looked for, except any that an order of spins or orbitals brings, so the crystal may be unstable against one.", "The hull is built from a list of measured and predicted phases of these elements, in the same method. Most of those were relaxed by a learned potential and then loosely by DFT, which in a few left the potential's cell as it was.", "In our tests the cohesive energies of 22 transition metals missed by 0.4 eV per atom on average, and a compound carries its elements' errors in proportion.", "The states at the Fermi level are averaged over about 0.1 eV.", "A label such as Sc1 counts that element's sites, in the structure's order.", "Our list of phases has no other structure of this formula, so none was compared."], "values": {"formation_energy_eV_per_atom": -0.807, "energy_above_hull_meV_per_atom": 18, "cohesive_energy_eV_per_atom": 4.54, "band_gap_eV": 0.0, "states_at_fermi_level_per_eV_per_atom": 0.42, "unenhanced_sommerfeld_coefficient_mJ_per_K2_per_mol_of_atoms": 0.98, "density_g_per_cm3": 5.5, "volume_Å3_per_atom": 17.11, "magnetic_order": "none", "dimensions_of_bonding": 3, "is_polar": true, "nearest_neighbours_Å": {"Pd–Al": 2.5, "Pd–Ga": 2.56, "Sc–Pd": 2.74}, "neighbours": {"Sc1": "3 Pd (1 at 2.74 and 2 at 3.00 Å), 2 Ga at 2.92 Å, 8 Al at 3.00 to 3.25 Å and 2 Sc at 3.62 and 3.67 Å [2 more Pd at 3.53 to 3.61 Å]", "Sc2": "3 Pd (1 at 2.76 and 2 at 2.99 Å), 7 Al at 2.96 to 3.24 Å, 3 Ga (1 at 3.18 and 2 at 3.20 Å) and 2 Sc at 3.62 and 3.67 Å [2 more Pd at 3.54 to 3.59 Å]", "Pd1": "5 Al (1 at 2.54, 2 at 2.57 and 2 at 2.58 Å), 1 Ga at 2.56 Å and 3 Sc (1 at 2.74 and 2 at 3.00 Å)", "Pd2": "4 Al (1 at 2.50, 1 at 2.52 and 2 at 2.58 Å), 2 Ga at 2.61 Å and 3 Sc (1 at 2.76 and 2 at 2.99 Å)", "Ga": "3 Pd (1 at 2.56 and 2 at 2.61 Å), 2 Al at 2.66 and 2.67 Å and 5 Sc (2 at 2.92, 1 at 3.18 and 2 at 3.20 Å) [2 more Al at 3.18 Å]", "Al1": "3 Pd (1 at 2.54 and 2 at 2.58 Å), 1 Ga at 2.66 Å, 3 Al (1 at 2.79 and 2 at 3.11 Å) and 5 Sc (2 at 3.00, 1 at 3.10 and 2 at 3.24 Å)", "Al2": "3 Pd (1 at 2.50 and 2 at 2.58 Å), 4 Al (1 at 2.66, 1 at 2.79 and 2 at 3.11 Å) and 5 Sc (2 at 2.97, 1 at 3.12 and 2 at 3.25 Å)", "Al3": "3 Pd (1 at 2.52 and 2 at 2.57 Å), 1 Al at 2.66 Å, 1 Ga at 2.67 Å and 5 Sc (2 at 2.96, 1 at 3.09 and 2 at 3.23 Å) [2 more Ga at 3.18 Å]"}, "lowest_mixture_of_other_formulas": [{"formula": "ScPdAl2", "space_group": "Cmcm", "share_of_atoms": 0.55, "formation_energy_eV_per_atom": -0.809, "structure_is_by_analogy": true}, {"formula": "Sc3PdGa5", "space_group": "P-62m", "share_of_atoms": 0.225, "formation_energy_eV_per_atom": -0.79, "structure_is_by_analogy": true}, {"formula": "PdAl", "space_group": "P2_13", "share_of_atoms": 0.113, "formation_energy_eV_per_atom": -0.926, "structure_is_from": "the Materials Project"}, {"formula": "Sc6Pd5Al7", "space_group": "P6_3/mcm", "share_of_atoms": 0.113, "formation_energy_eV_per_atom": -0.864, "structure_is_by_analogy": true}], "energy_above_that_mixture_meV_per_atom": 18}, "structure": {"cell": {"a": 9.766, "b": 4.205, "c": 6.666, "beta": 90.34}, "sites": [["Sc", "2a", 0, 0, 0], ["Sc", "2a", 0.1509, 0, 0.5054], ["Pd", "2a", 0.2805, 0, 0.0022], ["Pd", "2a", 0.8682, 0, 0.5054], ["Ga", "2a", 0.447, 0, 0.7067], ["Al", "2a", 0.4373, 0, 0.3071], ["Al", "2a", 0.7133, 0, 0.2047], ["Al", "2a", 0.7121, 0, 0.8051]], "relaxed_in": "r²SCAN", "before_relaxation": {"source": "a calculated one from the Open Quantum Materials Database", "space_group": "Cm", "cell": {"a": 9.815, "b": 4.23, "c": 6.715, "beta": 90.26}, "sites": [["Sc", "2a", 0, 0, 0], ["Sc", "2a", 0.1501, 0, 0.5036], ["Pd", "2a", 0.2807, 0, 0.0013], ["Pd", "2a", 0.8671, 0, 0.5027], ["Ga", "2a", 0.4477, 0, 0.7056], ["Al", "2a", 0.4378, 0, 0.3053], ["Al", "2a", 0.711, 0, 0.2026], ["Al", "2a", 0.7121, 0, 0.8032]]}}, "notes_on_the_results": {"notes": ["The formation energy is relative to hcp Sc (ferromagnetic in r²SCAN, unlike the real metal; the moments lower that metal by about 40 meV per Sc atom), fcc Pd (ferromagnetic in r²SCAN, unlike the real metal; the moments lower that metal by about 10 meV per Pd atom), α-Ga and fcc Al.", "No lower state came from starting with parallel or opposed spins."]}, "run_times": {"relaxation_and_ground_state": ["The learned potential PET-MAD, first guess at the structure, which DFT may not use (8 atoms): 13 s on 4 vCPUs (AMD EPYC).", "r²SCAN single point, 8 runs (8 atoms): from 11 s (240 k-points, light settings) to 24 s (240 k-points, spin-polarised, light settings) on 4 vCPUs (AMD EPYC), summing to 2.4 min.", "r²SCAN single point, 5 runs: from 11 s (8 atoms, 750 k-points) to 30 s (16 atoms, 144 k-points, spin-polarised, light settings) on 16 vCPUs (AMD EPYC), summing to 1.8 min.", "r²SCAN relaxation, 2 runs (8 atoms): 14 s (288 k-points, 6 steps) and 22 s (750 k-points, 5 steps) on 16 vCPUs (AMD EPYC).", "r²SCAN single point with band energies (8 atoms, 320 k-points, bands at 424 k-points): 13 s on 16 vCPUs (AMD EPYC).", "Together these used 51 vCPU-minutes."]}}